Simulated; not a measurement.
{"formula": "LaZnFeTiO6", "space_group": "Pc", "property": "orbital make-up of the electronic states", "method": {"name": "r²SCAN+U (U = 2.5 eV on Fe and 1.4 eV on Ti), with Löwdin's projections of the states", "program": "our DFT code", "known_error": "In our tests on eleven compounds of Cr to Ni, VASP's U, which acts on other orbitals than our DFT code's, gave the d states 1 to 9 points more of the valence edge, in one made the lowest empty state another band's, and moved the d states' centre up by up to 0.4 eV and the anion's p down by up to 0.6 in the five where those were compared, while another choice of orbitals often changes a share by 10 to 60% of itself."}, "notes": ["Our DFT code projects the states on free atoms' orbitals, made orthogonal by Löwdin's method, and our own script averages over energy, so counts and shares are approximate.", "A shell's centre is the mean energy of the middle 80% of its filled states, over all its element's atoms, and its marks are the means around their 10% and 90% points. Its count includes its share of the bonds, so a formally empty shell has one too.", "What a shell has below the lowest energy that is counted, as in the 2s bands of N, O and F, is left out, so its count can be short.", "In our tests against measurement (in arXiv:1505.05245 and arXiv:2007.11150), r²SCAN put the d states of Zn and Cd 1.6 to 3.2 eV too high.", "Energies are from the valence-band top, and states are counted down to −12 eV, or −17 for Zn 3d. A shell may have gaps between its marks, so its centre is a mean and needn't be a level. Weight in a distant band can pull a mark far out, and the centre too.", "The U lowers the filled states of the shell that it acts on and raises the empty ones, so these figures depend on its size.", "The shares of the highest filled and the lowest empty state are means over any states that are degenerate with them. Those within 0.3 eV can differ, since a flatter band nearby can outweigh that state.", "The rest of the states lies in shells that aren't named, such as most elements' outer s, or in no orbital, as between the atoms. Most metals' empty p shells aren't projected on, so their neighbours' counts and shares take in part of that weight.", "The d shell of La is wide enough to take in part of the neighbours' states, so its weight in the filled states can be too high.", "The f shell of La is empty in the free atom, so its count is mixed in from other states, and its weight in the filled states depends much on the projection.", "The remaining notes are on the crystal's structure and ground state.", "In our tests on oxides, the gap in r²SCAN with a U missed measured ones by 0.5 eV on average, and was about as often too wide as too narrow.", "r²SCAN+U can choose the wrong magnetic order, or give one to a crystal that really has none."], "values": {"filled_shells": {"La 5d": {"electrons_per_atom": 1.2, "centre_eV": -2.99, "lower_mark_eV": -5.1, "upper_mark_eV": -1.2}, "La 4f": {"electrons_per_atom": 0.2, "centre_eV": -1.95, "lower_mark_eV": -4.2, "upper_mark_eV": -0.7}, "Zn 3d": {"electrons_per_atom": 9.9, "centre_eV": -4.84, "lower_mark_eV": -5.4, "upper_mark_eV": -2.7}, "Fe 3d": {"electrons_per_atom": 5.7, "centre_eV": -5.49, "lower_mark_eV": -6.5, "upper_mark_eV": -1.6}, "Ti 3d": {"electrons_per_atom": 1.9, "centre_eV": -3.09, "lower_mark_eV": -4.8, "upper_mark_eV": -1.3}, "O 2p": {"electrons_per_atom": 5.0, "centre_eV": -2.36, "lower_mark_eV": -4.8, "upper_mark_eV": -0.7}}, "shares_within_0.3_eV_of_the_valence_band_top_percent": {"O 2p": 77, "Fe 3d": 14, "Zn 3d": 3, "Ti 3d": 3, "La 5d": 1, "the rest": 4}, "shares_within_0.3_eV_of_the_conduction_band_bottom_percent": {"Fe 3d": 78, "O 2p": 9, "Ti 3d": 8, "La 5d": 1, "La 4f": 1, "the rest": 2}, "shares_of_the_highest_filled_state_percent": {"O 2p": 78, "Fe 3d": 15, "Zn 3d": 1, "Ti 3d": 1, "La 5d": 1, "the rest": 3}, "shares_of_the_lowest_empty_state_percent": {"Fe 3d": 72, "Ti 3d": 14, "O 2p": 8, "La 5d": 2, "La 4f": 1, "the rest": 3}}, "structure": {"cell": {"a": 5.349, "b": 6.135, "c": 9.103, "beta": 125.83}, "sites": [["La", "2a", 0, 0.1555, 0], ["Zn", "2a", 0.4987, 0.1451, 0.5007], ["Fe", "2a", 0.2414, 0.3099, 0.7408], ["Ti", "2a", 0.7511, 0.3116, 0.257], ["O", "2a", 0.062, 0.103, 0.3028], ["O", "2a", 0.3726, 0.4262, 0.2063], ["O", "2a", 0.4665, 0.0941, 0.7006], ["O", "2a", 0.533, 0.2306, 0.0038], ["O", "2a", 0.8448, 0.2255, 0.498], ["O", "2a", 0.95, 0.4395, 0.7909]], "relaxed_in": "r²SCAN+U (U = 2.5 eV on Fe and 1.4 eV on Ti)", "starting_structure": "a calculated one from the Alexandria database"}, "ground_state": {"method": "r²SCAN+U", "program": "our DFT code", "energy_above_hull_meV_per_atom": 89, "magnetic_order": "antiferromagnetic"}, "run_times": {"this_property": ["Our DFT code, r²SCAN+U single point with density of states (20 atoms, 80 k-points, 792-point k-mesh for the density of states, spin-polarised): 8.7 min on 16 vCPUs (AMD EPYC)."]}}